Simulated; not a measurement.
{"formula": "AgPtSbO6", "space_group": "P-31c", "property": "magnetocrystalline anisotropy and orbital moments", "method": {"name": "r²SCAN with spin–orbit coupling, by second variation with a local stand-in for r²SCAN's exchange–correlation kernel in the spins' response", "program": "dft", "known_error": "On 20 ferromagnetic metals in our tests, given their measured structures and orders, it had the measured easy direction for 15 and the anisotropy constant within a factor of two for 10, but another order can reverse its sign."}, "notes": ["These values belong to the calculated collinear order, which may well not be the real one, and another order would have others.", "The finest k-mesh has 1,568 points, with 125 empty bands and a smearing of 0.1 eV.", "In the calculated order, spins are opposed in all of the Ag–Ag pairs at 4.59 Å and in none at 5.23 Å. The real crystal's pattern can be another.", "The remaining notes are on the crystal's structure and ground state.", "Without a U, r²SCAN can turn an insulating oxide or halide with moments into a metal.", "r²SCAN can give a metal moments that are too large, or that the real one lacks, and can choose the wrong order."], "structure": {"cell": {"a": 5.234, "c": 9.184}, "sites": [["Ag", "2b", 0, 0, 0], ["Pt", "2c", "1/3", "2/3", 0.25], ["Sb", "2d", "2/3", "1/3", 0.25], ["O", "12i", 0.003, 0.365, 0.1325]], "relaxed_in": "r²SCAN", "starting_structure": "a calculated one from the Alexandria database"}, "values": {"anisotropy_constant_MJ_per_m3": null}, "ground_state": {"method": "r²SCAN", "program": "dft", "energy_above_hull_meV_per_atom": 93, "magnetic_order": "antiferromagnetic"}, "notes_on_the_results": {"notes": ["None of the figures below is given as a value, since it is an oxide or a halide that comes out as a metal, which is often false and then spoils the anisotropy.", "Spin–orbit coupling is added to the collinear state by second variation. In r²SCAN the spin moments within atomic spheres are Ag ±0.44, O ±0.08 μB.", "The easy axis comes out as c. Spins at right angles to it, along [1 −1 0], cost 2.52 meV per magnetic atom more, so K = 3.70 MJ/m³, to within about 0.92 from the k-points and their smearing.", "Orbital moments within atomic spheres, in second variation, with the spins along c and then along [1 −1 0], and positive where parallel to the atom's spin: Ag 0.068 and 0.060; O 0.001 and 0.002 μB."]}, "run_times": {"this_property": ["r²SCAN single point with force-theorem magnetic anisotropy, 2 runs (18 atoms, 196 k-points, spin-polarised): 48 s and 2.5 min (1,568-point k-mesh for the non-self-consistent bands) on 16 vCPUs (AMD EPYC).", "pymatgen, Ewald sums of magnetic dipoles: 1 s on 4 vCPUs (Intel Xeon).", "Together these used 54 vCPU-minutes."]}}